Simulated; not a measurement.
{"formula": "Mg2Ge", "space_group": "Fm-3m", "property": "the elastic constants, and the bulk, shear and Young's moduli", "method": {"name": "small strains, starting from the crystal as relaxed in MS2", "program": "VASP 6.6.1", "run_in": "MS2", "as_run": ["VASP strained the relaxed crystal, in MS2."], "in_general": "The cell is strained slightly along each independent direction, its atoms are relaxed, and the elastic constants are read from the stresses, in the ground state's own method and magnetic order. The moduli are Hill's means for a dense polycrystal at 0 K. They say how a perfect crystal gives at first, and nothing of when it yields or breaks. Our DFT code, VASP or ABINIT gives the forces and stresses, and our own scripts fit the constants to them. Outside our DFT code they also relax the atoms, and they correct VASP's stress for its cutoff."}, "notes": ["VASP strained the relaxed crystal, in MS2."], "values": {"bulk_modulus_in_GPa": 56, "shear_modulus_in_GPa": 47, "Young's_modulus_in_GPa": 110}, "structure": {"cell": {"a": 6.349}, "sites": [["Mg", "8c", 0.25, 0.25, 0.25], ["Ge", "4a", 0, 0, 0]], "relaxed_in": "MS2", "starting_structure": "a measured one from the Crystallography Open Database"}, "notes_on_the_results": {"notes": ["Elastic constants in GPa (atoms relaxed under strains of about 1%): C₁₁ = 119, C₁₂ = 24.1, C₄₄ = 46.9.", "A polycrystal, by Hill's mean: bulk modulus 55.8 GPa, shear modulus 47.2 GPa, Young's modulus 110 GPa, Poisson's ratio 0.17."]}, "run_times": {"this_calculation": ["The learned potential PET-OMat, finite-difference Hessian to precondition DFT's relaxation, 2 runs (3 atoms): 10 to 11 s each on 4 vCPUs (Intel Xeon).", "VASP, MS2 relaxation in a fixed cell for the elastic constants, 2 runs (3 atoms, 17×17×17 k-mesh, 2 steps): 3.7 to 5.3 min each on 16 vCPUs.", "Together these used 2.4 vCPU-hours."]}}